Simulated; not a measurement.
{"formula": "Sc3Hf2Zn3", "space_group": "Immm", "property": "optical response and colour of a metal", "method": {"name": "r²SCAN", "program": "dft", "known_error": "In our tests on 21 metals, its reflectance near 633 nm missed the measured one by 4 percentage points in the median, but by 19 to 28 in copper, TiN and AuAl₂, and in an earlier test by 38 in VN."}, "notes": ["The spectrum is that of independent particles, without local fields or spin–orbit coupling. The free electrons' damping isn't calculated, but taken as 0.1 eV. The transitions between bands are smeared by 0.1 eV, and their lifetimes, which would smooth peaks and dips, are left out.", "A reflectance is a flat surface's at normal incidence, and the colour is that of its mirror reflection in daylight. They and ε are means over polarisations. The film is free-standing and has that mean ε, and the sunlight is AM1.5G. The sphere is far smaller than the wavelength, and a value for a range is a mean over photon energy.", "The lowest plasmon is taken as the first energy at which ε₁ rises through zero with an ε₂ under 2, or under 5 if that zero is sharp. The strongest peak of energy loss can lie far higher. Over 8 eV ε₁ often grazes zero, so the plasmon can be many eV wide, and another zero could have counted. Its energy hasn't been tested against measurement."], "values": {"unscreened_plasma_energy_of_free_electrons_eV": 3.08, "least_unscreened_plasma_energy_over_polarisations_eV": 2.17, "polarisation_of_plasmon_and_onset": "along a", "lowest_plasmon_eV": 14.46, "interband_onset_eV": null, "reflectance_percent": {"450 nm": 50, "550 nm": 51, "633 nm": 51, "650 nm": 51}, "permittivity_at_633_nm": {"ε1": 1.5, "ε2": 18}, "interband_ε2": {"0.5 eV": 65, "0.75 eV": 35, "1 eV": 27, "1.25 eV": 24, "1.5 eV": 22, "2 eV": 18, "3 eV": 15, "5 eV": 6.5}, "colour_CIELAB": {"L*": 77, "a*": -1, "b*": 1, "C*": 1}, "sunlight_absorbed_by_an_opaque_piece_percent": 45, "daylight_through_a_10_nm_film_percent": 25, "width_of_hyperbolic_range_eV": 0.0, "absorption_of_a_small_sphere_in_water_um2_per_um3": {"400 to 700 nm": 15, "700 to 1350 nm": 5.9}, "mean_interband_ε2_from_800_to_2500_nm": 32}, "structure": {"cell": {"a": 3.289, "b": 4.782, "c": 19.854}, "sites": [["Sc", "2a", 0, 0, 0], ["Sc", "4j", 0.5, 0, 0.3758], ["Hf", "4i", 0, 0, 0.2305], ["Zn", "2c", 0.5, 0.5, 0], ["Zn", "4j", 0.5, 0, 0.1137]], "relaxed_in": "r²SCAN", "starting_structure": "a calculated one from the Alexandria database"}, "ground_state": {"method": "r²SCAN", "program": "dft", "energy_above_hull_meV_per_atom": 41, "magnetic_order": "none"}, "notes_on_the_results": {"notes": ["The free electrons' plasma energy is 3.08 eV (3.9 along a, 2.9 along b and 2.2 along c). The plasmon is given for light polarised along a, where the crystal conducts best. That polarisation's ε₁ first rises through zero at 0.91 eV, but with an ε₂ of 20 that is too damped to count as a plasmon. The lowest zero that is sharp, or has little loss, is the plasmon at 14.46 eV.", "For light polarised along a, the ε₂ of the transitions between bands is already over 1 at 0.3 eV, the lowest energy that is looked at, so no onset is given. A clear window, in which it stays under 1 just above the plasmon, is looked for only where the plasmon lies under 5 eV.", "At 633 nm, depending on the polarisation, it reflects 51% along a, 52% along b and 50% along c, a contrast of 2 points.", "The absorption of a small sphere of it in water has no strong, clear peak between 0.5 and 5 eV, but rises to 72 μm² per μm³ by 5 eV. The sphere's plasmon needs ε₁ near −3.5 and a small ε₂.", "From 0.77 eV to 1.86 eV, ε₁ is negative for one polarisation and positive for another, and that is the widest of several such stretches. But to count as hyperbolic it has to be larger in size than ε₂ in both, and no such range is 0.05 eV wide. Within that stretch it comes nearest at 1.20 eV, where ε is 10 + 21i along a, 3.5 + 24i along b and −9.2 + 29i along c."]}, "run_times": {"this_property": ["r²SCAN single point with independent-particle optics (8 atoms, 405 k-points, 133 bands, k·p interpolation between the k-points): 1.8 min on 4 vCPUs (AMD EPYC)."]}}